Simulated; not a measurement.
{"formula": "Ba2MgTaO6", "space_group": "Fm-3m", "property": "electric field gradients and quadrupole couplings", "method": {"name": "r²SCAN", "program": "dft", "known_error": "In our tests on 74 crystals, none a known magnet or with a U, 83 quadrupole couplings lay typically 10% from the measured ones, but small ones can be far off, and in four salts with nearly degenerate d orbitals Fe's Mössbauer splittings were mostly 1.6 to 3 times too large."}, "notes": ["The gradients are for atoms at rest. Vzz is the tensor's principal value of largest size. A coupling is the size of eQVzz/h, for the isotope's tabulated quadrupole moment Q (Stone, IAEA, INDC(NDS)-0833, 2021).", "Spin–orbit coupling is left out, which can move the gradients at and beside Ta. In our tests it moved some heavy elements' by next to nothing, and Bi's in Bi₂Se₃ by over half.", "The gradients are those of the magnetic state, whose order, uneven filling of the orbitals or slight distortion can give a site a gradient or an asymmetry that the structure's symmetry forbids. Where it makes a site's atoms differ, the largest is given. An NQR line leaves out the hyperfine field of that order, which would split it.", "The remaining notes are on the crystal's structure and ground state.", "r²SCAN can give a metal moments that are too large, or that the real one lacks, and can choose the wrong order."], "caution": "The crystal's structure or ground state is in some doubt; see the notes after the results.", "values": {"sites": {"Ba": {"Vzz_1e21_V_per_m2": 0.0}, "Mg": {"Vzz_1e21_V_per_m2": 0.0}, "Ta": {"Vzz_1e21_V_per_m2": 0.0}, "O": {"Vzz_1e21_V_per_m2": -1.67, "asymmetry": 0.0, "Vzz_axis": "along ⟨100⟩ (along its bonds to Mg and Ta)", "isotope": "17O", "quadrupole_coupling_size_MHz": 1.03, "highest_NQR_line_MHz": 0.31}}}, "structure": {"cell": {"a": 8.199}, "sites": [["Ba", "8c", 0.25, 0.25, 0.25], ["Mg", "4a", 0, 0, 0], ["Ta", "4b", 0.5, 0.5, 0.5], ["O", "24e", 0.2572, 0, 0]], "relaxed_in": "r²SCAN", "starting_structure": "a calculated one from the Alexandria database"}, "ground_state": {"method": "r²SCAN", "program": "dft", "energy_above_hull_meV_per_atom": 77, "magnetic_order": "ferromagnetic"}, "notes_on_the_results": {"notes": ["Among the atoms of O, Vzz lies along 3 different directions.", "By Löwdin's projections, O's p orbital along the axis of Vzz holds 1.71 electrons, and the two across it 1.64 each on average. These counts move charge from anions to cations, so they compare only between sites with like neighbours, and to about 0.03 electron. In our tests an imbalance of under 0.2 electron followed the gradient poorly.", "The remaining notes are on the crystal's structure and ground state.", "The crystal's carriers and moments are those of holes in its anions' p bands. A functional without exact exchange spreads such holes too far, and so can a hybrid on the same symmetric structure. A real crystal would probably trap them, on single anions or in bonds between two, and not be a magnetic metal."]}, "run_times": {"this_property": ["r²SCAN single point with electric field gradients (10 atoms, 14×14×14 k-mesh, spin-polarised): 21 s on 16 vCPUs (AMD EPYC).", "r²SCAN single point with electric field gradients (10 atoms, 11×11×11 k-mesh, spin-polarised): 38 s on 4 vCPUs (AMD EPYC).", "r²SCAN single point (10 atoms, 9×9×9 k-mesh, spin-polarised): 30 s on 4 vCPUs (AMD EPYC).", "Together these used 10 vCPU-minutes."]}}